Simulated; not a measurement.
{"subject": "Diffusion of one S adatom on Pt(111)", "series": ["Adatoms on Pt(111), in which the adatom changes", "S adatoms on metals' close-packed faces, in which the substrate's metal changes"], "substrate": "The cell has Pt₆₄ and one adatom, in 11.10 × 11.10 Å at 60°, and is 22.3 Å high. It was cut from the fcc crystal (a = 3.926 Å in r²SCAN+rVV10), with close-packed rows along x, and its lowest 32 atoms are held. The clean slab was relaxed in each semilocal method, also from one random shake, which found nothing lower by over 0.02 eV. No other reconstruction was tried, whatever the real face does.", "method": {"r²SCAN+rVV10": "Plane-wave PAW in the DFT code, with a cutoff of 570 eV (the middle of a smooth one), 3 × 3 k-points centred on Γ, Gaussian smearing of 0.15 eV extrapolated to zero, and a dipole correction. Sites and saddles were run without spin, unless a test of each found a lower magnetic state. Each site and saddle is converged to 0.03 eV/Å on DFT's own forces, and each saddle's DFT curvature along its path is negative or nearly zero, unless a doubt says otherwise. Forces had an SCF tolerance of 1e-6 eV an atom, which is looser than the default. Each energy had the default, and the program's search for lower electronic states.", "PBEsol": "Converged in the same way at its own lattice constant (-0.2%), with a cutoff of 420 eV. Its points began at r²SCAN+rVV10's, and it had no search of its own for other sites or paths.", "RPBE": "Converged in the same way at its own lattice constant (+1.7%), with a cutoff of 420 eV. Its points began at r²SCAN+rVV10's, and it had no search of its own for other sites or paths.", "search": "The learned potential PET-MAD-S v1.6.0 and then PET-OMAD-S v1.0.0, corrected to this case's 13 r²SCAN+rVV10 points, proposed the structures. From 6 unlike places it found 2 sites and traced 2 paths between sites. Exchange with the surface's atoms isn't covered. Every energy here is DFT's, but which sites a saddle joins, and the stability of each point in other directions, rest on that corrected potential.", "left_out": "The energies have no zero-point or thermal part, and no spin–orbit coupling. The cell is neutral, and the surface has no defects but those named."}, "known_errors": ["Against 87 measured barriers on flat faces, mostly of metals, r²SCAN+rVV10's median error is 26% (0.08 eV), more often too high than too low, which misses our mark of 20%. Between cases that share an adatom or a substrate and differ by over 0.1 eV, it has the right order in 169 of 186 pairs, with a mean error of 47% of the mean difference. The measurements have errors too, and those of different laboratories sometimes differ severalfold. On the 67 that all three have, the median errors are 25% in r²SCAN+rVV10, 26% in PBEsol and 19% in RPBE.", "Against 26 measured adsorption energies of metal atoms, nearly all on metals, r²SCAN+rVV10's median error is 26% (0.53 eV; always guessing the measured median gives 15%), and it binds too strongly in 21. That misses our mark of 10%.", "A harder search from other starts, begun on another potential, was made for 24 random cases of this sort. It changed none of 31 barriers by over 0.03 eV, and 2 more had a value in only one of the searches. Rearranged structures are only met by chance, and it met one over 0.1 eV below the usual search's lowest in 1 of those cases. In one its lowest site was 1.6 eV (20%) higher.", "In 15 random cases on flat metals, two more layers with a finer k-mesh and more vacuum changed barriers by a mean of 0.01 eV (2% of their mean size) and at most 0.03 eV, and adsorption energies by a mean of 0.04 eV (1% or less of their mean size) and at most 0.14 eV. In 1 case the larger cell gave no barrier. In one more the two cells' lowest sites were unlike structures, 2.8 eV apart.", "In 11 random cases on flat metals, a wider cell changed barriers by a mean of 0.01 eV (3% of their mean size) and at most 0.07 eV, and adsorption energies by a mean of 0.04 eV (1% of their mean size) and at most 0.11 eV. In one more the two cells' lowest sites were unlike structures, 1.1 eV apart."], "meanings": "An adsorption energy is from the clean slab and the free atom, and is negative where the atom binds. A barrier for hopping is the highest saddle on the lowest route that was found from the adatom's lowest site to a copy of it, less that site's energy. A structure counts as rearranged, and not as a site, if an atom of the slab has left its place, or if the adatom lies over 2 Å below where it would touch the slab from above (by covalent radii).", "doubts": ["Some of these results are doubtful; see the notes after them."], "energies_eV": {"barrier for hopping, in the easiest direction": {"r²SCAN+rVV10": 0.764, "PBEsol": 0.728, "RPBE": 0.691}, "adsorption energy": {"r²SCAN+rVV10": -5.405, "PBEsol": -5.635, "RPBE": -4.672}}, "agreement_between_methods": ["The barrier for hopping spans 0.073 eV among these 3 methods, or 10% of their mean size.", "The adsorption energy spans 0.963 eV among these 3 methods, or 18% of their mean size.", "They agree on the sign of each energy that more than one of them gives."], "rates_per_second": {"about": "At 25, 100, 250 and 400 °C, for crossing one copy of that saddle from the site that its barrier counts from, by transition-state theory with no tunnelling or recrossing. Every method takes r²SCAN+rVV10's prefactors, which treat the adatom alone, on a held slab, as a quantum harmonic oscillator. The prefactors haven't been checked against measurements, and an error of 0.1 eV in a barrier changes a rate 49-fold at 25 °C and 5.6-fold at 400 °C.", "hopping, in the easiest direction": {"prefactor": "7.8e12, 7.6e12, 7.5e12, 7.5e12 (from vibrations of 8.5, 8.5 and 10.4 THz at the site, and 9.9 and 10.3 THz across the saddle)", "r²SCAN+rVV10": "9.5e-1, 3.7e2, 3.3e5, 1.4e7", "PBEsol": "3.9e0, 1.1e3, 7.3e5, 2.6e7", "RPBE": "1.6e1, 3.6e3, 1.7e6, 5.0e7", "fastest_over_slowest": "17, 9.7, 5, 3.5"}}, "routes_in_r²SCAN+rVV10": {"barrier for hopping, in the easiest direction": "Routes of this height span the whole plane. On the corrected potential one of them has 2 moves, of 1.6 and 1.6 Å, and advances by (-1.4, -2.4) Å."}, "sites_and_saddles_in_r²SCAN+rVV10": {"lowest site": {"place": "an fcc hollow (above no atom of the second layer)", "nearest_neighbours_A": "3 Pt at 2.25", "height_over_the_clean_slab's_outermost_atom_A": 1.53, "most_displaced_atom_of_the_slab": "Pt, by 0.15 Å", "adatom's_Bader_charge_e": -0.09, "adatom's_Hirshfeld_moment_muB": 0.0, "change_in_the_work_function_eV": -0.15, "atoms_around_the_adatom_A": "S 0.00 0.00 0.00; Pt -1.50 -0.86 -1.45; Pt 1.50 -0.86 -1.45; Pt 0.00 1.73 -1.45; Pt 0.00 -3.26 -1.55; Pt 2.82 1.63 -1.55; Pt -2.82 1.63 -1.55; Pt -1.38 0.80 -3.78; Pt 1.38 0.80 -3.78; Pt 0.00 -1.60 -3.78"}, "saddle of the hop": {"energy_over_the_lowest_site_eV": 0.764, "place": "a bridge", "nearest_neighbours_A": "2 Pt at 2.21", "height_over_the_clean_slab's_outermost_atom_A": 1.6, "most_displaced_atom_of_the_slab": "Pt, by 0.17 Å", "adatom's_Bader_charge_e": -0.11, "adatom's_Hirshfeld_moment_muB": 0.0, "change_in_the_work_function_eV": -0.15, "adatom's_rough_share_of_the_motion_along_the_path": 0.84, "atoms_around_the_adatom_A": "S 0.00 0.00 0.00; Pt -0.76 -1.35 -1.57; Pt 0.79 1.34 -1.57; Pt -2.02 1.17 -1.49; Pt 2.11 -1.22 -1.52; Pt -0.66 0.38 -3.86; Pt -3.50 -1.25 -1.61; Pt -0.67 3.66 -1.61; Pt 0.73 -3.68 -1.61; Pt 3.55 1.21 -1.61"}, "other site 1": {"energy_over_the_lowest_site_eV": 0.27, "place": "an hcp hollow (above an atom of the second layer)", "nearest_neighbours_A": "3 Pt at 2.25", "height_over_the_clean_slab's_outermost_atom_A": 1.59, "most_displaced_atom_of_the_slab": "Pt, by 0.13 Å", "adatom's_Bader_charge_e": -0.06, "adatom's_Hirshfeld_moment_muB": 0.0, "change_in_the_work_function_eV": -0.2, "atoms_around_the_adatom_A": "S 0.00 0.00 0.00; Pt -1.46 0.84 -1.49; Pt 1.46 0.84 -1.49; Pt 0.00 -1.68 -1.49; Pt 0.00 3.26 -1.60; Pt -2.83 -1.63 -1.60; Pt 2.83 -1.63 -1.60; Pt 0.00 0.00 -3.85"}}, "clean_surface": {"work_function_eV": {"r²SCAN+rVV10": 5.83, "PBEsol": 5.81, "RPBE": 5.55}, "top_layer's_d_band_centre_from_the_Fermi_level_eV": {"r²SCAN+rVV10": {"Pt": -2.36}}}, "free_atom": {"moment_muB": {"r²SCAN+rVV10": 2.0, "PBEsol": 2.0, "RPBE": 2.0}}, "notes_on_the_results": {"doubts": ["For the lowest site, saddle of the hop, other site 1 and clean slab, the program warned in r²SCAN+rVV10 that it couldn't rule out a lower magnetic state."]}, "run_times": ["r²SCAN+rVV10 relaxation of a bulk metal in the DFT code (1 atoms): 10 s on 8 vCPUs (AMD EPYC).", "r²SCAN+rVV10 relaxation of a clean slab (64 atoms): 1,161 s on 16 vCPUs (AMD EPYC).", "search for sites and paths on the learned potential PET-MAD-S v1.6.0 (65 atoms): 133 s on 8 vCPUs (AMD EPYC).", "r²SCAN+rVV10 single points that steer the search in the DFT code, 2 runs (65 atoms): 85 to 173 s each on 16 vCPUs (AMD EPYC).", "search for sites and paths on the learned potential PET-OMAD-S v1.0.0, corrected to the DFT points so far, 5 runs (65 atoms): 48 to 70 s each on 8 vCPUs (AMD EPYC, Intel Xeon).", "r²SCAN+rVV10 points that settle a minimum, and its search for lower states, in the DFT code, 2 runs (65 atoms): 1,185 to 1,210 s each on 16 vCPUs (AMD EPYC).", "r²SCAN+rVV10 points that settle a saddle, and its search for lower states, in the DFT code (65 atoms): 1,449 s on 16 vCPUs (AMD EPYC).", "r²SCAN+rVV10 single point of a clean slab, with the search for lower states, in the DFT code (64 atoms): 1,027 s on 16 vCPUs (AMD EPYC).", "r²SCAN+rVV10 states of a free atom in the DFT code (1 atoms): 321 s on 8 vCPUs (AMD EPYC).", "r²SCAN+rVV10 single points for the adatom's vibrations in the DFT code, 2 runs (65 atoms): 269 s each on 16 vCPUs (AMD EPYC).", "PBEsol relaxation of a bulk metal in the DFT code (1 atoms): 7 s on 8 vCPUs (AMD EPYC).", "PBEsol relaxation of a clean slab, 2 runs (64 atoms): 21 to 217 s each on 16 vCPUs (AMD EPYC).", "PBEsol single point of a clean slab, with the search for lower states, in the DFT code (64 atoms): 193 s on 16 vCPUs (AMD EPYC).", "PBEsol states of a free atom in the DFT code (1 atoms): 37 s on 8 vCPUs (AMD EPYC).", "PBEsol points that settle a minimum, and its search for lower states, in the DFT code, 2 runs (65 atoms): 184 to 225 s each on 16 vCPUs (AMD EPYC).", "PBEsol points that settle a saddle, and its search for lower states, in the DFT code (65 atoms): 197 s on 16 vCPUs (AMD EPYC).", "RPBE relaxation of a bulk metal in the DFT code (1 atoms): 8 s on 8 vCPUs (AMD EPYC).", "RPBE relaxation of a clean slab, 2 runs (64 atoms): 15 to 217 s each on 16 vCPUs (AMD EPYC).", "RPBE single point of a clean slab, with the search for lower states, in the DFT code (64 atoms): 237 s on 16 vCPUs (AMD EPYC).", "RPBE states of a free atom in the DFT code (1 atoms): 31 s on 8 vCPUs (AMD EPYC).", "RPBE points that settle a minimum, and its search for lower states, in the DFT code, 2 runs (65 atoms): 200 to 237 s each on 16 vCPUs (AMD EPYC).", "RPBE points that settle a saddle, and its search for lower states, in the DFT code (65 atoms): 299 s on 16 vCPUs (AMD EPYC)."]}